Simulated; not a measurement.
{"series": "Core levels after a step on bare AlN(10-10): TiL₄ dissociates at its bond to L", "what_changes": "the ligand L", "about": "These values are gathered from the members' own records, and the series may have further members that aren't given here. A pair of members is compared in the methods that have both. The methods disagree on it if two put it in opposite orders, each by more than any stated margin, and it's otherwise too close to tell if one is within that margin. Signs are counted likewise. A percentage is null where the mean size is within the margin. Agreement between methods doesn't show that they're right.", "quantities": [{"quantity": "Ti 2p3/2 binding energy from the clean face's vacuum level, in eV", "methods_and_checks": ["Plane-wave PAW DFT in VASP 6.6.1, as the difference of total energies with and without a core hole, corrected on a surface for the hole's periodic images. Each functional takes the same structure, which r²SCAN+rVV10 in our DFT code relaxed, mostly from a learned potential's proposal. Each element's binding energies are tied to one measured line, so the functionals' agreement on their size shows little, and it's their changes between members that test them. The runs have a frozen core, and on our test molecules r²SCAN's 2p shifts of Al, Si, P and S were on average 6 to 7% larger than all-electron PySCF's, by up to 0.6 eV, and some metals' were off by as large a share or more. A small shift whose initial- and final-state parts nearly cancel can be off by a larger one. A member with unlike atoms of an element gives the sort that its note names. Unless the quantity names an element, that atom can be of another element from one member to the next, as the one that binds comes first. Outside metals each face has its own zero, its vacuum level, so a change of binding energy between faces includes that of their potentials, and spectra wouldn't show it as it stands. Members can differ in their site and coverage, and their own records have the known errors."], "members": [{"member": "Cl", "note": "2p3/2 of Ti in Cl3Ti, bonded to 3 Cl, and to 2 N of the surface; its own record has a doubt; its sort is unchecked against measurements. Its energy was slow to settle, probably as electrons drifted into a level that the hole pulls down, so every functional's value may include some or all of that transfer. Its values, but for PBEsol's, are from a second start, which stops sooner, with less transfer of electrons, and where a transfer is real the first may be the better.", "r²SCAN": 461.69, "HSE06": 461.66, "PBEsol": 461.38}, {"member": "NMe₂", "note": "2p3/2 of Ti in C6H18N3Ti, bonded to 3 N, and to 2 N of the surface; its own record has a doubt; its sort is unchecked against measurements. Its energy was slow to settle, probably as electrons drifted into a level that the hole pulls down, so every functional's value may include some or all of that transfer.", "HSE06": 461.45, "PBEsol": 461.1}]}, {"quantity": "shift from the substrate's own line, of a surface atom that the species has changed, in eV", "methods_and_checks": ["Plane-wave PAW DFT in VASP 6.6.1, as the difference of total energies with and without a core hole, corrected on a surface for the hole's periodic images. Each functional takes the same structure, which r²SCAN+rVV10 in our DFT code relaxed, mostly from a learned potential's proposal. Each element's binding energies are tied to one measured line, so the functionals' agreement on their size shows little, and it's their changes between members that test them. The runs have a frozen core, and on our test molecules r²SCAN's 2p shifts of Al, Si, P and S were on average 6 to 7% larger than all-electron PySCF's, by up to 0.6 eV, and some metals' were off by as large a share or more. A small shift whose initial- and final-state parts nearly cancel can be off by a larger one. A member with unlike atoms of an element gives the sort that its note names. Unless the quantity names an element, that atom can be of another element from one member to the next, as the one that binds comes first. Outside metals each face has its own zero, its vacuum level, so a change of binding energy between faces includes that of their potentials, and spectra wouldn't show it as it stands. Members can differ in their site and coverage, and their own records have the known errors."], "members": [{"member": "Cl", "note": "2p3/2 of surface Al bonded to 3 N, and to Cl of the species; the mean of 2 at 0.37 and 2 at 1.31 in r²SCAN; its own record has a doubt; its sort is unchecked against measurements", "r²SCAN": 0.84, "HSE06": 0.87, "PBEsol": 0.78}, {"member": "NMe₂", "note": "2p3/2 of surface Al bonded to 3 N, and to N of the species; its sort is unchecked against measurements", "r²SCAN": 0.36, "HSE06": 0.39, "PBEsol": 0.31}], "agreement": {"margin": 0.1, "all methods": {"on_each_member's_sign": {"agree": 2, "disagree": 0}, "on_each_pair's_order": {"agree": 1, "disagree": 0}}, "HSE06 against r²SCAN": {"on_each_member's_sign": {"agree": 2, "disagree": 0}, "on_each_pair's_order": {"agree": 1, "disagree": 0}, "mean_difference": 0.03, "mean_absolute_difference_as_percent_of_the_mean_size": 5.0, "mean_absolute_difference_in_changes_between_members_as_percent_of_their_mean_size": 0.0}, "PBEsol against r²SCAN": {"on_each_member's_sign": {"agree": 2, "disagree": 0}, "on_each_pair's_order": {"agree": 1, "disagree": 0}, "mean_difference": -0.055, "mean_absolute_difference_as_percent_of_the_mean_size": 9.2, "mean_absolute_difference_in_changes_between_members_as_percent_of_their_mean_size": 2.1}}}]}